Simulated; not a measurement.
{"formula": "YScAu4", "space_group": "P4/mmm", "property": "optical response and colour of a metal", "method": {"name": "r²SCAN", "program": "dft", "known_error": "In our tests on 21 metals, its reflectance near 633 nm missed the measured one by 4 percentage points in the median, but by 19 to 28 in copper, TiN and AuAl₂, and in an earlier test by 38 in VN."}, "notes": ["The spectrum is that of independent particles, without local fields or spin–orbit coupling. The free electrons' damping isn't calculated, but taken as 0.1 eV. The transitions between bands are smeared by 0.1 eV, and their lifetimes, which would smooth peaks and dips, are left out.", "A reflectance is a flat surface's at normal incidence, and the colour is that of its mirror reflection in daylight. They and ε are means over polarisations. The film is free-standing and has that mean ε, and the sunlight is AM1.5G. The sphere is far smaller than the wavelength, and a value for a range is a mean over photon energy.", "r²SCAN puts the filled d bands of Au too high, so any transitions from them begin too low, in a true metal by some tenths of an eV.", "The lowest plasmon is taken as the first energy at which ε₁ rises through zero with an ε₂ under 2, or under 5 if that zero is sharp. The strongest peak of energy loss can lie far higher. Over 8 eV ε₁ often grazes zero, so the plasmon can be many eV wide, and another zero could have counted. Its energy hasn't been tested against measurement."], "structure": {"cell": {"a": 3.634, "c": 8.902}, "sites": [["Y", "1a", 0, 0, 0], ["Sc", "1d", 0.5, 0.5, 0.5], ["Au", "2g", 0, 0, 0.342], ["Au", "2h", 0.5, 0.5, 0.1737]], "relaxed_in": "r²SCAN", "starting_structure": "a calculated one from the Open Quantum Materials Database"}, "values": {"unscreened_plasma_energy_of_free_electrons_eV": 4.45, "least_unscreened_plasma_energy_over_polarisations_eV": 4.21, "polarisation_of_plasmon_and_onset": "none, as they are those of the mean ε", "lowest_plasmon_eV": 10.9, "interband_onset_eV": null, "reflectance_percent": {"450 nm": 47, "550 nm": 51, "633 nm": 56, "650 nm": 55}, "permittivity_at_633_nm": {"ε1": 2.3, "ε2": 25}, "interband_ε2": {"0.5 eV": 11, "0.75 eV": 8.9, "1 eV": 10, "1.25 eV": 13, "1.5 eV": 16, "2 eV": 23, "3 eV": 10, "5 eV": 9.5}, "colour_CIELAB": {"L*": 77, "a*": 1, "b*": 5, "C*": 5}, "sunlight_absorbed_by_an_opaque_piece_percent": 49, "daylight_through_a_10_nm_film_percent": 24, "width_of_hyperbolic_range_eV": 0.0, "absorption_of_a_small_sphere_in_water_um2_per_um3": {"400 to 700 nm": 16, "700 to 1350 nm": 6.0}, "mean_interband_ε2_from_800_to_2500_nm": 11}, "ground_state": {"method": "r²SCAN", "program": "dft", "energy_above_hull_meV_per_atom": 16, "magnetic_order": "none"}, "notes_on_the_results": {"notes": ["The free electrons' plasma energy is 4.45 eV (4.6 across c and 4.2 along c). The mean ε₁ first rises through zero at 0.99 eV, but with an ε₂ of 12 that is too damped to count as a plasmon. The lowest zero that is sharp, or has little loss, is the plasmon at 10.90 eV.", "Up to 8 eV, the mean ε₂ of the transitions between bands has local peaks of 26 at 1.9 eV and 11 at 4.4 eV. It is already over 1 at 0.3 eV, the lowest energy that is looked at, so no onset is given. A clear window, in which it stays under 1 just above the plasmon, is looked for only where the plasmon lies under 5 eV.", "At 633 nm, depending on the polarisation, it reflects 58% across c and 50% along c, a contrast of 8 points.", "Between 0.5 and 5 eV, a small sphere of it in water absorbs with its most prominent peak at 3.40 eV, where its cross-section for each volume is 34 μm² per μm³ and ε is −0.62 + 6.9i for the polarisation that absorbs most. By 5 eV that cross-section has risen further, to 47. The sphere's plasmon needs ε₁ near −3.5 and a small ε₂.", "From 2.76 eV to 3.45 eV, ε₁ is negative for one polarisation and positive for another, and that is the widest of several such stretches. But to count as hyperbolic it has to be larger in size than ε₂ in both, and no such range is 0.05 eV wide. Within that stretch it comes nearest at 3.00 eV, where ε is 1.9 + 11i across c and −3.3 + 10i along c."]}, "run_times": {"this_property": ["r²SCAN single point with independent-particle optics (6 atoms, 486 k-points, 95 bands, k·p interpolation between the k-points): 45 s on 4 vCPUs (AMD EPYC)."]}}